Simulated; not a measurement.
{"what": "The passage of one Si atom through monolayer 1H-WS₂ with one S vacancy in the upper face.", "series": ["Non-metal atoms through monolayer 1H-WS₂ with one S vacancy in the upper face (the atom changes)", "Si atoms through openings in monolayer 1H-WS₂ (the opening changes)", "Si atoms through sheets with one chalcogen vacancy in the upper face (the sheet changes)"], "method": "Plane-wave PAW DFT in VASP 6.6.1, with Gaussian smearing of 0.01 eV, and a correction of the energy for the cell's dipole. Structures, and every value that names no other method, are from r²SCAN+rVV10 on Γ alone, at its own lattice constant. Structures, paths and vibrations are on quicker settings (450 eV, coarser grids and softer datasets), and the values under energies are single points at 500 eV. At each minimum and top the next lower total moment was tried too. So was the next higher, if the free guest and the empty sheet have that much, if moments were opposed, or if the gap for turning a spin was under 1.2 eV. Where a low-lying state had two or more unpaired electrons on separate atoms, one start with those opposed was tried as well. The values of HSE06+D3(BJ), rev-vdW-DF2, RPBE+D3(0) are single points at those structures, from r²SCAN+rVV10's lowest spin state and any of another total within 0.4 eV, and not their own minima or saddles. D3 is added by the library dftd3, with no three-body term. Each value under energies includes the change that r²SCAN+rVV10 gave on a shifted 2×2 k-mesh. The periodic cell is neutral, with one guest, and the sheet free-standing, with no substrate or field. Spin is collinear, with no spin–orbit coupling. Energies are static, with no zero-point or thermal terms, except where they say so.", "search": "The learned potential PET-MAD-S 1.6 proposed the structures: it dropped the atom on up to ten spots of each face (or of one, where they're alike) and put it at 16 random places in the sheet, all within 2.4 Å of the defect's middle, and relaxed 14 ways through, of which 3 had their minima relaxed in DFT. The minima and tops given here were then relaxed in r²SCAN+rVV10, with every atom free and the cell fixed, by our own optimiser. A hop's images were roughly relaxed across it, each with a spring to its proposed place, and its saddle was then converged with no spring. A saddle's order was tested only in the guest's own vibrations. The atom was also dropped into the widest channel in r²SCAN+rVV10 itself, and straight over the potential's best landing if that lay within the sheet and no other drop had reached it. The path is the lowest over all those hops, which may be joined through copies by symmetry. Hops that looked far lower than the highest weren't climbed. No path was tried on which the atom stays behind in place of one of the sheet's, or carries one away, so a lower route may exist.", "lab_check": "This kind missed its only measured barrier: r²SCAN+rVV10 gives 4.2 eV for H through flat graphene, four times the 1.0 eV that one lab infers for it (Sun et al., arXiv:1912.09220), perhaps of another process. H's binding to graphene is within 3% of a value inferred from its lifetime on graphite, and Si's bond in graphene's vacancy within 4% of its imaged length. Six of seven observed sites or moments are right. The exception is H on h-BN, which is seen on B in a thin film, and here rests unbonded. Nothing is checked for the chalcogenides, or for a barrier at a defect.", "known_errors": "The search can miss a lower path or minimum. Two random cases that were searched again, harder and from another seed, gave the same within 1 meV, which is too few to say how often. The cell's size is still untested for atoms. The other functionals are at the main one's lattice constant, so part of their spread is strain. In graphene and h-BN, RPBE gains about 0.8 eV for each Å by which the sheet's bonds lengthen in all, which can be most of a low barrier, and rev-vdW-DF2 a third of that. ", "definitions": "A minimum counts if the guest has pulled none of the sheet's atoms from its place and lies within 3.2 Å of the defect's axis, or else only where no other was found. A landing is the lowest such one that an atom dropped from that side relaxed into, which can lie within the sheet, or any lower one on the paths at over 2.1 Å from the middle on that side, if the way from there has the same top. A barrier is the path's top over that landing, so it leaves out the energy to get away again afterwards. The binding energy is the free atom's and the empty sheet's, less that of the deepest minimum that counts, which needn't lie on the path. A height is over the sheet's middle plane, as that lies about the atom.", "empty_sheet": {"cell": "W27S53", "lattice_constant_A": 3.175, "faces_are_alike": false, "widest_straight_channel_radius_to_the_nuclei_A": 1.76, "cell_moment_muB": 0, "gap_between_the_cells_levels_at_Γ_eV": {"r²SCAN+rVV10": 1.48, "HSE06+D3(BJ)": 1.93}, "about": "It was relaxed from the lowest form that an earlier search, in our DFT code, had found from starts near the plain cut. One whose atoms have hopped to other sites could be lower.", "largest_move_as_the_opening_relaxed_A": 0.13}, "free_atom_moment_muB": {"r²SCAN+rVV10": 2.0, "HSE06+D3(BJ)": 2.0, "rev-vdW-DF2": 2.0, "RPBE+D3(0)": 2.0}, "outcome": "In r²SCAN+rVV10 the top lies 0.7 eV over the free atom, so a landed atom leaves the sheet more easily than it passes, unless leaving has as high a barrier, which wasn't calculated. In r²SCAN+rVV10 the cell's moment is 2 μB at the upper landing and 0 at the top, so the barrier assumes that the spin changes freely on the way.", "energies": {"barrier_from_above_eV": {"r²SCAN+rVV10": 4.42, "HSE06+D3(BJ)": 4.42, "rev-vdW-DF2": 4.33, "RPBE+D3(0)": 4.35}, "barrier_from_below_eV": {"r²SCAN+rVV10": 2.09, "HSE06+D3(BJ)": 1.88, "rev-vdW-DF2": 2.21, "RPBE+D3(0)": 2.26}, "binding_energy_eV": {"r²SCAN+rVV10": 3.75, "HSE06+D3(BJ)": 4.2, "rev-vdW-DF2": 3.67, "RPBE+D3(0)": 3.49}, "top_over_the_free_atom_eV": {"r²SCAN+rVV10": 0.67, "HSE06+D3(BJ)": 0.22, "rev-vdW-DF2": 0.67, "RPBE+D3(0)": 0.86}, "deepest_minimum_over_an_adatom_on_the_perfect_sheet_eV": {"r²SCAN+rVV10": -2.42, "HSE06+D3(BJ)": -2.74, "rev-vdW-DF2": -2.31, "RPBE+D3(0)": -2.08}, "top_over_an_adatom_on_the_perfect_sheet_eV": {"r²SCAN+rVV10": 2.0, "HSE06+D3(BJ)": 1.69, "rev-vdW-DF2": 2.03, "RPBE+D3(0)": 2.27}}, "agreement": {"barrier_from_above": "The 4 functionals span 0.090 eV (2% of r²SCAN+rVV10's value), and agree on the sign.", "binding_energy": "The 4 functionals span 0.71 eV (19% of r²SCAN+rVV10's value), and agree on the sign.", "top_over_the_free_atom": "The 4 functionals span 0.64 eV (96% of r²SCAN+rVV10's value), and agree on the sign."}, "the_guest's_vibrations_per_cm": {"about": "Harmonic, and negative where imaginary. The sheet is held still, so the top's lowest, which is taken as the one along the path, can be real. Those under about 100, or 200 for H, are within the noise.", "at_the_landing_from_above": [254, 267, 357], "at_the_top": [180, 357, 668]}, "what_zero_point_energy_would_add_to_the_barrier_eV": 0.01, "rates": {"about": "Passages a second of an atom at the upper landing, by harmonic transition-state theory with no tunnelling: the prefactor times exp(−barrier/kT). The prefactor has only the guest's own vibrations and zero-point energy, with the sheet held still and soft or imaginary modes taken as at least 50 cm⁻¹, so it's rough, by a factor of ten or more. It leaves out getting away on the far side, and the atom's leaving, pairing or etching the sheet by easier ways.", "at_25_C": {"log10_of_the_prefactor_per_s": 12.4, "log10_of_the_rate_per_s": {"r²SCAN+rVV10": -62.3, "HSE06+D3(BJ)": -62.3, "rev-vdW-DF2": -60.8, "RPBE+D3(0)": -61.2}, "spread_in_decades": 1.5}, "at_400_C": {"log10_of_the_prefactor_per_s": 12.5, "log10_of_the_rate_per_s": {"r²SCAN+rVV10": -20.6, "HSE06+D3(BJ)": -20.6, "rev-vdW-DF2": -20.0, "RPBE+D3(0)": -20.1}, "spread_in_decades": 0.7}}, "landing_from_above": {"height_A": 1.64, "nearest_neighbours_A": {"W": [2.46, 2.47, 2.54]}, "moment_in_the_guest's_paw_sphere_muB": 0.34, "guest_bader_charge_e": 0.19, "largest_move_of_a_sheet_atom_A": 0.16, "cell_moment_muB": {"r²SCAN+rVV10": 2.0, "HSE06+D3(BJ)": 2.0, "rev-vdW-DF2": 2.0, "RPBE+D3(0)": 2.0}, "gap_between_the_cells_levels_at_Γ_eV": {"r²SCAN+rVV10": 0.32, "HSE06+D3(BJ)": 0.67}}, "landing_from_below": {"height_A": -2.83, "nearest_neighbours_A": {"S": [2.29, 2.29, 2.3], "W": [2.83]}, "moment_in_the_guest's_paw_sphere_muB": 0.0, "guest_bader_charge_e": 1.26, "largest_move_of_a_sheet_atom_A": 0.17, "cell_moment_muB": 0, "gap_between_the_cells_levels_at_Γ_eV": {"r²SCAN+rVV10": 0.65, "HSE06+D3(BJ)": 1.04}}, "top_of_the_path": {"height_A": -0.71, "nearest_neighbours_A": {"S": [2.03], "W": [2.22, 2.3, 2.61]}, "moment_in_the_guest's_paw_sphere_muB": 0.0, "guest_bader_charge_e": 1.31, "largest_move_of_a_sheet_atom_A": 0.9, "sheet_bonds_opened": ["S–W from 2.38 to 4.11 Å"], "cell_moment_muB": 0, "gap_between_the_cells_levels_at_Γ_eV": {"r²SCAN+rVV10": 0.47, "HSE06+D3(BJ)": 0.92}, "energy_of_deforming_the_sheet_alone_eV": 6.23}, "path": {"about": "From above to below, in r²SCAN+rVV10 on the quicker settings and the coarser mesh. Energies count from the landing from above, and the images' include the smearing's entropy. Images are only roughly relaxed, on springs, and can lie a few per cent over a saddle. Of two humps in a hop that mirror each other only one was climbed.", "steps": [{"minimum_eV": 0.0, "height_A": 1.64, "nearest_neighbours_A": {"W": [2.46, 2.47, 2.54]}}, {"hop": "climbed", "top_eV": 0.27, "images_height_A": [1.64, 1.7, 1.77, 1.88, 1.98], "images_eV": [0.0, 0.04, 0.14, 0.27, 0.23], "images_cell_moment_muB": [2.0, 2.0, 2.0, 2.0, 2.0]}, {"minimum_eV": 0.23, "height_A": 1.98, "nearest_neighbours_A": {"W": [2.69, 2.69, 2.7]}}, {"hop": "climbed", "top_eV": 3.32, "images_height_A": [1.98, 1.61, 1.25, 0.92, 0.63, 0.58, 0.1], "images_eV": [0.23, 0.01, 0.04, 0.89, 2.73, 3.32, 3.07], "images_cell_moment_muB": [2.0, 2.0, 0.0, 0.0, 0.0, 0.0, 0.0], "its_dips_relaxed": [{"minimum_eV": 0.0, "height_A": 1.64, "nearest_neighbours_A": {"W": [2.44, 2.51, 2.51]}}]}, {"minimum_eV": 3.07, "height_A": 0.1, "nearest_neighbours_A": {"S": [2.13], "W": [2.4, 2.44, 2.44]}}, {"hop": "climbed", "top_eV": 4.33, "images_height_A": [0.1, -0.3, -0.57, -0.71, -1.49, -1.74, -2.08, -2.44, -2.7, -2.9, -3.19, -3.27, -3.1, -2.83], "images_eV": [3.07, 3.6, 4.19, 4.33, 4.2, 4.31, 3.91, 3.59, 3.69, 3.45, 2.84, 2.5, 2.53, 2.38], "images_cell_moment_muB": [0.0, 0.0, 0.0, 0.0, 0.0, 2.0, 0.0, 0.0, 0.0, 2.0, 0.0, 0.0, 2.0, 0.0], "its_dips_relaxed": [{"minimum_eV": 1.77, "height_A": -1.88, "nearest_neighbours_A": {"S": [1.97], "W": [2.53, 2.53, 2.54]}}, {"minimum_eV": 3.32, "height_A": -2.67, "nearest_neighbours_A": {"S": [2.13], "W": [2.67]}}]}, {"minimum_eV": 2.38, "height_A": -2.83, "nearest_neighbours_A": {"S": [2.29, 2.29, 2.3], "W": [2.83]}}], "crosses_this_far_from_the_axis_A": 0.8, "higher_paths_tops_eV": [4.46]}, "structures": {"about": "Cartesian positions in Å, from r²SCAN+rVV10, of the guest and then of 24 of the sheet's atoms about its way.", "cell": [[14.286, 8.248, 0.0], [-14.286, 8.248, 0.0], [0.0, 0.0, 17.0]], "empty": ["W 3.14 -1.81 -0.03", "W 1.52 0.88 -0.08", "S 3.08 0.00 1.52", "S 3.16 0.02 -1.60", "W 4.74 0.92 0.00", "W -1.52 0.88 -0.08", "S 0.00 0.00 -1.69", "W -3.16 3.65 0.00", "S -1.54 2.66 1.52", "S -1.60 2.73 -1.60", "W 0.00 3.63 -0.03", "S 1.54 2.66 1.52", "S 1.60 2.73 -1.60", "W 3.16 3.65 0.00", "W -1.58 -4.56 0.00", "W -3.14 -1.81 -0.03", "S -1.54 -2.66 1.52", "S -1.56 -2.75 -1.60", "W 1.58 -4.56 0.00", "W 0.00 -1.75 -0.08", "S 1.54 -2.66 1.52", "S 1.56 -2.75 -1.60", "S -3.08 0.00 1.52", "S -3.16 0.02 -1.60"], "landing_from_above": ["Si 0.06 -0.03 1.63", "W 3.18 -1.83 0.01", "W 1.60 0.97 -0.01", "S 3.17 0.01 1.56", "S 3.18 -0.01 -1.56", "W 4.77 0.92 0.00", "W -1.60 0.92 -0.03", "S 0.01 0.00 -1.54", "W -3.17 3.67 0.00", "S -1.57 2.74 1.55", "S -1.59 2.76 -1.58", "W 0.02 3.67 -0.01", "S 1.59 2.78 1.57", "S 1.59 2.78 -1.58", "W 3.18 3.68 -0.01", "W -1.59 -4.59 -0.01", "W -3.17 -1.85 -0.01", "S -1.61 -2.77 1.57", "S -1.61 -2.77 -1.59", "W 1.59 -4.59 0.00", "W -0.04 -1.87 -0.01", "S 1.57 -2.75 1.56", "S 1.60 -2.75 -1.56", "S -3.16 -0.01 1.55", "S -3.19 0.00 -1.58"], "landing_from_below": ["Si 1.59 0.92 -2.93", "W 3.15 -1.90 -0.06", "W 1.40 0.81 -0.10", "S 3.01 -0.04 1.46", "S 3.23 -0.06 -1.66", "W 4.72 0.93 -0.01", "W -1.49 1.04 -0.15", "S -0.13 -0.07 -1.77", "W -3.18 3.68 0.00", "S -1.55 2.71 1.53", "S -1.66 2.83 -1.66", "W -0.07 3.68 -0.06", "S 1.47 2.62 1.46", "S 1.57 2.83 -1.66", "W 3.17 3.63 -0.01", "W -1.56 -4.57 0.01", "W -3.12 -1.80 -0.03", "S -1.46 -2.64 1.48", "S -1.56 -2.77 -1.59", "W 1.60 -4.60 0.00", "W 0.15 -1.81 -0.15", "S 1.58 -2.69 1.53", "S 1.62 -2.85 -1.66", "S -3.02 0.06 1.48", "S -3.18 0.03 -1.59"], "top_of_the_path": ["Si 0.75 0.00 -0.82", "W 3.24 -1.78 0.02", "W 2.14 1.29 0.33", "S 3.40 -0.08 1.76", "S 3.37 0.04 -1.48", "W 4.90 0.90 0.11", "W -1.70 0.76 -0.33", "S -0.56 -0.26 -2.35", "W -3.13 3.62 -0.03", "S -1.53 2.49 1.41", "S -1.54 2.75 -1.64", "W 0.05 3.63 0.03", "S 1.58 2.98 1.83", "S 1.74 2.83 -1.47", "W 3.20 3.83 0.14", "W -1.66 -4.64 -0.07", "W -3.27 -1.90 -0.16", "S -1.69 -2.74 1.43", "S -1.83 -3.00 -1.81", "W 1.55 -4.53 -0.04", "W -0.36 -1.96 -0.35", "S 1.39 -2.56 1.37", "S 1.63 -2.72 -1.63", "S -3.12 -0.08 1.39", "S -3.41 -0.03 -1.73"]}, "run_times": ["r²SCAN+rVV10 relaxations of the perfect sheet's unit in VASP, at eight lattice constants (3 atoms): 508 s on 32 vCPUs (AMD EPYC).", "r²SCAN+rVV10 relaxation in VASP, with any trials of other spin states, 14 runs (80 to 81 atoms): 297 to 13,952 s each on 32 vCPUs (AMD EPYC, Intel Xeon).", "a search for resting places and paths, by the learned potential PET-MAD-S 1.6 (81 atoms): 1,765 s on 8 vCPUs (AMD EPYC).", "r²SCAN+rVV10 relaxation of one image across its path, in VASP, 56 runs (81 atoms): 1,600 to 12,378 s each on 16 vCPUs (AMD EPYC, Intel Xeon).", "r²SCAN+rVV10 search for a saddle in VASP, with the guest's vibrations and any trials of other spin states there, 6 runs (81 atoms): 1,856 to 22,159 s each on 32 vCPUs (AMD EPYC).", "r²SCAN+rVV10 search for the lowest crossing of two spin states, in VASP, 4 runs (81 atoms): 5,279 to 13,811 s each on 32 vCPUs (AMD EPYC).", "r²SCAN+rVV10 search for a saddle in VASP, which didn't settle, 3 runs (81 atoms): 9,796 to 25,390 s each on 32 vCPUs (AMD EPYC, Intel Xeon).", "single points in VASP, with any trials of other spin states, by r²SCAN+rVV10, rev-vdW-DF2, RPBE+D3(0), 4 runs (80 to 81 atoms): 2,289 to 10,823 s each on 16 vCPUs (AMD EPYC, Intel Xeon).", "single points in VASP, with any trials of other spin states, by r²SCAN+rVV10, HSE06+D3(BJ), 4 runs (80 to 81 atoms): 2,567 to 11,249 s each on 32 vCPUs (AMD EPYC).", "single points in VASP, with any trials of other spin states, by r²SCAN+rVV10 (80 atoms): 2,298 s on 16 vCPUs (AMD EPYC).", "the guest's vibrations by finite differences, in r²SCAN+rVV10, in VASP (81 atoms): 2,768 s on 16 vCPUs (AMD EPYC).", "single points in VASP, with any trials of other spin states, by r²SCAN+rVV10, rev-vdW-DF2, RPBE+D3(0) (1 atoms): 722 s on 8 vCPUs (AMD EPYC).", "single points in VASP, with any trials of other spin states, by r²SCAN+rVV10, HSE06+D3(BJ) (1 atoms): 562 s on 8 vCPUs (AMD EPYC).", "single points in VASP, with any trials of other spin states, by r²SCAN+rVV10 (1 atoms): 328 s on 8 vCPUs (AMD EPYC)."]}